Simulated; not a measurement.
{"title": "Diffusion of Be through Zr, by vacancies", "series": ["Be in elemental metals, on the host's site", "Guests in Zr, on the host's site"], "method": "Plane-wave PAW DFT in our DFT code, in a neutral periodic cell of the ideal crystal, of fixed size, at 0 K, with no zero-point energy or spin–orbit coupling. The learned potential PET-MAD-S 1.6 proposed starting structures, and gives none of the values. r²SCAN relaxed them with quicker settings: a 2×2×2 k-mesh, a smearing of 0.2 eV, coarser grids, larger cores for a host's late metals, and plane waves that fade out around 390 eV. r²SCAN's energies are single points at those structures, on a 5×5×4 mesh (interpolated from a coarser one) with that cutoff at 390 eV and a search for lower electronic and magnetic states, and are extrapolated from a smearing of 0.1 eV to none. PBEsol, RPBE and optB86b-vdW gave single points on the coarse mesh, with spin only where r²SCAN has moments and with those structures stretched to each one's own lattice, and take r²SCAN's correction for the mesh.", "search": "The potential found 7 forms and tried 57 paths between them. r²SCAN then made 9 relaxations, screened the saddles that could matter by single points, and made 5 climbing-image elastic bands, from bent starts. No saddle's vibrations were calculated. The search allows one vacancy, within 5.8 Å of the guest, and at most one host atom on a wrong site, so it leaves out clusters of vacancies. This is diffusion through the perfect lattice, while in a real film grain boundaries are often much faster.", "definitions": "The migration barrier is the highest saddle of the lowest path found on which the guest can travel without end, over the defect's lowest form. The pair has to travel as a whole, so the vacancy must also get round the guest, or leave it and come back. A binding energy is positive where the two attract. The activation energies are the highest saddle over the lone guest on its site, with and without the cost of making the vacancy, and hold at low temperature while few guests are paired. But where a vacancy costs less than the binding energy, most guests on these sites are paired in equilibrium, so the one with equilibrium vacancies counts from the pair, and equals the migration barrier. Clusters aren't allowed for. A guest that prefers another sort of site has to pay that difference too. A removed host atom joins the host. A relaxation volume is by how much the defect would swell the crystal at a fixed shape (which the bulk modulus also assumes), and directions are on the conventional cell's three axes.", "known_errors": "Against measurements, the main method's activation energies were 7% off on average (0.23 eV, and at worst 32% too low, for Pt in Pt) for self-diffusion in 9 metals, and 6% off on average (0.22 eV, and at worst 17% too high, for Al in Zr) for 14 solutes in Ni, W, Ti and Zr. Differences between guests in one host were off by 0.28 eV, which is 74% of their mean size, and 10 of the 11 over 0.3 eV had the right sign. That misses our mark for the differences. The barrier wasn't checked apart from the other terms. In tests, a final mesh 1.6 times as dense moved 9 barriers by 0.01 eV on average (0.4% of their size, and 0.03 eV at most), and 21 vacancies' formation energies by 0.03 eV on average (1.4% of their size, and 0.13 eV at most). Cells of twice the size moved 14 barriers by 0.09 eV on average (3.0% of their size, and 0.39 eV at most), and 12 vacancies' formation energies by 0.07 eV on average (2.3% of their size, and 0.29 eV at most). VASP in our DFT code's place moved 7 barriers by 0.01 eV on average (0.3% of their size, and 0.02 eV at most), and 4 vacancies' formation energies by 0.01 eV on average (0.3% of their size, and 0.02 eV at most). The search can miss a lower path or form. Of 53 routes that a test searched again, twice as hard and with other potentials, 4 ended with a saddle or a resting form over 0.1 eV lower, and 2 with one that much higher, by up to 23% of the barrier. Binding energies are less sure in proportion. The denser mesh moved 7 of them by 0.03 eV on average (9% of their size, and 0.06 eV at most), and the larger cells moved 10 by 0.04 eV (10%, and 0.14 eV at most).", "host": {"name": "Zr", "structure": "hexagonal close-packed", "space_group": "P6_3/mmc (194)", "r²SCAN lattice constants, Å": [3.245, 3.245, 5.155], "r²SCAN bulk modulus, GPa": 95, "supercell": "96 sites, at least 12.98 Å from their images"}, "values": {"migration barrier, eV": {"r²SCAN": 1.0, "PBEsol": 1.0, "RPBE": 0.9, "optB86b-vdW": 0.94}, "vacancy's formation energy, eV": {"r²SCAN": 2.29, "PBEsol": 2.18, "RPBE": 2.05, "optB86b-vdW": 2.17}, "activation energy with equilibrium vacancies, eV": {"r²SCAN": 3.28, "PBEsol": 3.17, "RPBE": 2.95, "optB86b-vdW": 3.09}, "binding energy of the lowest pair, eV": {"r²SCAN": 0.01, "PBEsol": 0.01, "RPBE": 0.0, "optB86b-vdW": 0.01}, "activation energy at a fixed concentration of vacancies, eV": {"r²SCAN": 0.99, "PBEsol": 0.99, "RPBE": 0.89, "optB86b-vdW": 0.93}, "r²SCAN binding energy of a pair 5.59 Å apart, partly with the quicker settings, eV": -0.09, "the path's highest hop that moves the guest": {"in which": "the guest moves 3.61 Å", "its top over the lowest pair, eV": {"r²SCAN": 1.0, "PBEsol": 1.0, "RPBE": 0.9, "optB86b-vdW": 0.94}}, "directions": "That barrier is for travel within the (0 0 1) plane or any equivalent. A vacancy that goes further than 5.8 Å from the guest wasn't tried, and might open more directions at that barrier.", "migration barrier in all three dimensions (an upper bound), eV": {"r²SCAN": 1.07, "PBEsol": 1.04, "RPBE": 0.94, "optB86b-vdW": 0.97}, "agreement": "r²SCAN, PBEsol, RPBE and optB86b-vdW put the migration barrier from 0.90 to 1.00 eV, a spread of 10% of r²SCAN's value."}, "rates": {"about": "Each is log₁₀ of a rate in s⁻¹, as ν exp(−E/kT) with that functional's energy. ν is 6.2 THz, the frequency in a sine-shaped well of the limiting hop's r²SCAN height, length and mass. That leaves out the entropy and the number of equivalent hops, which can add two or more decades, and an error of 0.1 eV is 0.75 decades at 400 °C.", "one pair's passages over the highest saddle": {"100 °C": {"r²SCAN": -0.7, "PBEsol": -0.7, "RPBE": 0.7, "optB86b-vdW": 0.1}, "400 °C": {"r²SCAN": 5.3, "PBEsol": 5.3, "RPBE": 6.1, "optB86b-vdW": 5.8}, "800 °C": {"r²SCAN": 8.1, "PBEsol": 8.1, "RPBE": 8.6, "optB86b-vdW": 8.4}}, "one guest atom's, with equilibrium vacancies": {"100 °C": {"r²SCAN": -31.5, "PBEsol": -30.0, "RPBE": -27.0, "optB86b-vdW": -29.0}, "400 °C": {"r²SCAN": -11.8, "PBEsol": -10.9, "RPBE": -9.3, "optB86b-vdW": -10.4}, "800 °C": {"r²SCAN": -2.6, "PBEsol": -2.1, "RPBE": -1.0, "optB86b-vdW": -1.7}}}, "the lowest form, in r²SCAN": {"form": "The guest is on a site of Zr, 0.16 Å from its centre. Empty site: Zr (3.3 Å from the guest).", "guest's nearest atoms' distances, Å": {"Zr": [2.96, 2.97, 2.97, 3.09, 3.1, 3.11, 3.11, 3.15, 3.15, 3.21, 3.22]}, "guest's moment, μB": 0.01, "relaxation volume, Å³": -24.1, "atoms around the guest (x y z from it, Å)": "Zr 1.64 -0.94 -2.28; Zr -1.49 -0.94 -2.39; Zr 0.08 1.77 -2.38; Zr -3.09 -0.01 0.15; Zr -1.53 2.69 0.15; Zr -1.35 -1.03 2.60; Zr 0.21 1.70 2.60; Zr 1.55 -2.73 0.23; Zr 3.15 0.03 0.23; Zr -1.52 -2.83 0.10; Zr 1.70 2.74 0.10"}, "the highest saddle, in r²SCAN": {"on a hop in which": "the guest moves 3.61 Å", "guest's nearest atoms' distances, Å": {"Zr": [2.67, 2.88, 2.88, 3.0, 3.29, 3.3, 3.3, 3.3]}, "guest's moment, μB": 0.0, "relaxation volume, Å³": -19.3, "atoms around the guest (x y z from it, Å)": "Zr 0.00 2.67 0.00; Zr 0.00 -1.31 2.56; Zr 0.00 -1.31 -2.57; Zr 0.00 -3.00 0.00; Zr -1.60 1.51 2.44; Zr 1.61 1.51 2.45; Zr -1.60 1.52 -2.45; Zr 1.61 1.52 -2.46"}, "path": {"about": "Energies here are r²SCAN's with the quicker settings, over form A, which is the lowest with the final ones. These hops can be repeated without end, and each round advances the guest by 2.81 Å along [1 2 0] on average.", "forms": {"A": {"energy, eV": 0.0, "form": "The guest is on a site of Zr, 0.16 Å from its centre. Empty site: Zr (3.3 Å from the guest)."}, "B": {"energy, eV": 0.09, "form": "The guest is on a site of Zr, 0.19 Å from its centre. Empty site: Zr (3.4 Å from the guest)."}, "C": {"energy, eV": 0.17, "form": "The guest is on a site of Zr, 0.29 Å from its centre. Empty or shared sites: Zr (3.5 Å from the guest), Zr (3.5 Å from the guest). An atom of Zr lies off the sites, 2.67 Å from the guest."}}, "hops": [{"from": "A", "to": "B", "in which": "an atom of Zr moves 2.88 Å", "top, eV": 0.45}, {"from": "B", "to": "C", "in which": "an atom of Zr moves 1.38 Å", "top, eV": 0.26}, {"from": "C", "to": "B", "in which": "an atom of Zr moves 1.38 Å", "top, eV": 0.26}, {"from": "B", "to": "B", "in which": "the guest moves 3.61 Å", "top, eV": 1.02}, {"from": "B", "to": "A", "in which": "an atom of Zr moves 2.88 Å", "top, eV": 0.45}]}, "run_times": ["r²SCAN relaxation of the perfect supercell, in our DFT code (96 atoms): 91 s on 16 vCPUs (AMD EPYC).", "r²SCAN single points at the full cutoff, on the fine mesh with a search for lower electronic states, and on the coarse mesh, in our DFT code, 2 runs (95 to 96 atoms): 557 to 639 s each on 16 vCPUs (AMD EPYC).", "single points in PBEsol, RPBE, optB86b-vdW, in our DFT code, 2 runs (95 to 96 atoms): 147 to 154 s each on 8 vCPUs (AMD EPYC).", "relaxations of a reference crystal or molecule in each functional, in our DFT code, 4 runs (2 atoms): 5 to 13 s each on 8 vCPUs (AMD EPYC).", "a search for forms and paths with the learned potential PET-MAD-S 1.6, which only proposes structures (95 atoms): 448 s on 8 vCPUs (AMD EPYC).", "a stretch of the search for the lowest path, which is many r²SCAN relaxations and elastic bands, in our DFT code (95 atoms): 123 s on one H100.", "r²SCAN single points at the full cutoff, on the fine mesh with a search for lower electronic states, and on the coarse mesh, in our DFT code, 5 runs (95 to 96 atoms): 34 to 54 s each on one H100.", "single points in PBEsol, RPBE, optB86b-vdW, in our DFT code, 2 runs (95 to 96 atoms): 11 to 46 s each on one H100.", "a search for single sites' forms with the learned potential PET-MAD-S 1.6, which only proposes structures, 2 runs (95 to 96 atoms): 64 to 129 s each on 4 vCPUs (AMD EPYC).", "r²SCAN relaxations of one site, in our DFT code, 2 runs (95 to 96 atoms): 86 to 198 s each on 8 vCPUs (AMD EPYC, AMD EPYC 9755)."]}